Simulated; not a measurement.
{"material": "amorphous Si₆₃Al₁₆B₁₄Zr₇ oxide", "family": "silicate glasses and oxynitrides", "design": {"base": "Si", "second": "B", "second_percent": 14, "third": "Al", "third_percent": 16, "fourth": "Zr", "fourth_percent": 7, "nitrogen": 0}, "nominal_atomic_percent": {"Al": 5.61, "B": 4.91, "O": 64.91, "Si": 22.11, "Zr": 2.46}, "method": "One cell of this glass, which learned potentials quenched from the melt and DFT then relaxed. One cell's values scatter about the glass's. Springs kept the hot anions from pairing. So fast a quench leaves more disorder than a real glass has, and the composition may really crystallise or unmix. VASP then calculated the cells in r²SCAN+rVV10 at one k-point, without spin. A learned potential proposes how the ions follow a strain or a field, and directions in which it slides are pinned. That can leave one cell's modulus a fifth too high. The moduli are Voigt's averages, an upper bound. Neighbours are counted within 1.32 times the cation's usual distance to its three nearest anions, and their means are over the cations. The mean bond length averages each kind of bond's median. The formation energy is from the elements' crystals and molecules, with no correction. The electrons' responses are plain r²SCAN's. The spectrum is of independent electrons on a finer mesh, with the empty bands raised by HSE06's shift. Tauc's line is fitted where α is 30,000 to 100,000 per cm, and no gap is given where it ends well below the cells' lowest transitions. The index is at 633 nm, from ε∞ in a finite field, with that spectrum's dispersion.", "check_against_measurements": {"summary": "Against measurements on dense films and bulk glasses of oxides and oxynitrides, this method's mean error, and its root-mean-square error in a change, were: density 1% low and 5% (45 cases); Young's modulus 18% low and 21% (29 cases); index 1% high and 3% (34 cases); dielectric constant κ 3% low and 37% (76 cases); Tauc gap 13% low and 23% (31 cases, and 1 with no value). Over amorphous materials of all sorts, they were 1% high and 2% for 50 bond lengths, and 1% high and 13% for 53 coordination numbers. No formation energy or thermal conductivity was compared.", "properties": {"density": {"bar": "met", "least_change_taken_as_resolved": "12%"}, "Young's modulus": {"bar": "missed, with an error in a change of 21% (23% among films), against a bar of 11% and 64% for predicting no change", "least_change_taken_as_resolved": "26%"}, "refractive index": {"bar": "missed, with an error in a change of 4.1% among films, against a bar of 3.5% and 19% for predicting no change", "least_change_taken_as_resolved": "7%"}, "dielectric constant κ": {"bar": "missed, with an error in a change of 37% (45% among films), against a bar of 15% and 90% for predicting no change", "least_change_taken_as_resolved": "57%"}, "Tauc gap": {"bar": "missed, with an error in a change of 23%, against a bar of 9% and 39% for predicting no change", "least_change_taken_as_resolved": "26%"}, "mean bond length": {"bar": "missed, with an error in a change of 2.7% among films, against a bar of 2% and 22% for predicting no change", "least_change_taken_as_resolved": "4%"}, "mean coordination number": {"bar": "missed, with an error in a change of 13% (15% among films), against a bar of 10% and 69% for predicting no change", "least_change_taken_as_resolved": "17%"}}}, "atoms_in_the_cell": {"Al": 6, "B": 6, "O": 66, "Si": 22, "Zr": 2}, "density_g_per_cm3": 2.268, "youngs_modulus_gpa": 55.495, "mean_coordination": 3.861, "mean_bond_length_angstrom": 1.628, "formation_energy_ev_per_atom": -2.954, "static_dielectric_constant": 4.208, "refractive_index": 1.492, "tauc_gap_ev": 6.698, "bulk_modulus_gpa": 33.063, "shear_modulus_gpa": 22.739, "electronic_dielectric_constant": 2.197, "hse06_gap_between_levels_at_gamma_ev": 5.406, "failures": [], "structure_from_the_learned_potential": {"cubic_cell_side_angstrom": 11.561, "positions_angstrom": {"Al": [[6.224, 7.881, 5.292], [4.53, 2.448, 4.065], [10.483, 2.222, 11.498], [11.005, 10.904, 1.449], [8.489, 3.223, 2.143], [9.007, 6.579, 9.449]], "B": [[11.242, 0.686, 4.029], [7.719, 3.117, 6.672], [11.483, 5.039, 8.903], [2.121, 4.841, 5.586], [0.456, 0.14, 10.429], [4.58, 4.524, 2.302]], "O": [[8.724, 4.94, 2.834], [10.711, 4.038, 8.489], [9.64, 7.378, 2.487], [5.322, 3.965, 3.39], [0.128, 3.451, 11.291], [9.408, 2.423, 10.145], [3.8, 5.587, 2.554], [7.584, 9.018, 2.285], [9.837, 2.503, 1.478], [1.995, 10.863, 8.015], [4.679, 4.009, 1.062], [9.355, 9.356, 4.22], [2.817, 4.492, 6.705], [10.844, 6.389, 8.967], [8.53, 4.958, 9.517], [5.856, 1.153, 3.862], [7.061, 9.877, 11.438], [7.151, 1.996, 6.096], [3.061, 2.129, 3.265], [8.375, 2.936, 7.827], [7.252, 11.551, 1.867], [0.59, 1.694, 4.226], [0.525, 8.25, 4.244], [10.987, 5.792, 4.052], [7.933, 2.67, 3.728], [3.852, 7.343, 0.432], [9.255, 7.843, 7.996], [9.098, 10.152, 6.662], [2.908, 3.258, 10.354], [10.712, 0.032, 5.16], [7.637, 4.327, 6.03], [8.119, 0.047, 4.638], [8.284, 7.679, 10.516], [10.819, 0.317, 2.833], [7.763, 9.732, 8.913], [1.216, 5.021, 9.178], [0.244, 8.824, 8.139], [7.634, 7.29, 4.216], [3.588, 5.706, 9.756], [5.665, 6.22, 5.234], [4.815, 10.651, 2.6], [2.308, 1.936, 7.364], [4.366, 2.578, 5.736], [7.156, 3.211, 1.039], [7.032, 8.39, 6.731], [9.466, 10.312, 0.942], [1.733, 6.148, 5.41], [1.834, 5.222, 0.217], [0.672, 10.36, 10.234], [5.227, 9.235, 4.842], [2.544, 8.661, 9.384], [4.485, 3.13, 8.253], [1.778, 3.913, 4.675], [5.811, 8.219, 9.781], [11.332, 0.531, 0.005], [5.462, 2.508, 10.613], [4.57, 8.014, 2.742], [1.107, 3.5, 2.211], [2.715, 9.602, 3.696], [11.015, 5.402, 1.431], [0.637, 9.732, 1.95], [5.14, 1.458, 1.402], [11.069, 7.015, 6.325], [2.0, 7.485, 2.298], [3.565, 0.955, 9.422], [0.905, 1.076, 9.539]], "Si": [[7.917, 10.199, 1.214], [9.214, 3.557, 9.057], [3.488, 3.028, 6.973], [8.578, 8.273, 3.299], [0.338, 6.805, 4.929], [1.607, 2.76, 3.555], [9.369, 10.692, 5.142], [7.228, 8.867, 10.197], [4.152, 2.462, 9.687], [1.427, 8.847, 3.007], [7.375, 1.459, 4.602], [5.697, 2.791, 0.625], [2.384, 4.78, 10.303], [0.62, 4.361, 0.939], [4.324, 9.404, 3.534], [3.518, 7.07, 1.967], [2.19, 0.832, 8.536], [10.105, 5.841, 2.679], [5.765, 0.334, 2.353], [10.882, 7.594, 7.777], [1.397, 9.666, 8.937], [8.194, 9.116, 7.498]], "Zr": [[4.007, 7.567, 10.114], [6.963, 5.12, 4.389]]}}, "structure_relaxed_by_dft": {"cubic_cell_side_angstrom": 11.511, "positions_angstrom": {"Al": [[6.181, 7.834, 5.276], [4.511, 2.456, 4.028], [10.443, 2.198, 11.471], [10.943, 10.859, 1.427], [8.469, 3.196, 2.157], [8.986, 6.559, 9.47]], "B": [[11.189, 0.685, 4.017], [7.68, 3.108, 6.668], [11.446, 4.987, 8.887], [2.132, 4.854, 5.568], [0.465, 0.141, 10.374], [4.562, 4.516, 2.247]], "O": [[8.685, 4.91, 2.823], [10.666, 3.985, 8.493], [9.573, 7.353, 2.44], [5.303, 3.948, 3.334], [0.137, 3.424, 11.233], [9.341, 2.384, 10.148], [3.773, 5.569, 2.504], [7.515, 9.0, 2.288], [9.836, 2.493, 1.513], [1.957, 10.828, 7.925], [4.682, 4.011, 1.004], [9.316, 9.305, 4.202], [2.843, 4.528, 6.688], [10.805, 6.346, 8.95], [8.503, 4.94, 9.543], [5.82, 1.148, 3.86], [6.979, 9.861, 11.397], [7.106, 1.978, 6.1], [3.041, 2.125, 3.239], [8.325, 2.928, 7.828], [7.222, 0.024, 1.87], [0.571, 1.705, 4.208], [0.487, 8.238, 4.233], [10.941, 5.77, 4.006], [7.9, 2.649, 3.735], [3.79, 7.353, 0.391], [9.201, 7.789, 7.994], [9.091, 10.088, 6.653], [2.916, 3.199, 10.32], [10.668, 0.028, 5.151], [7.613, 4.313, 6.012], [8.069, 0.026, 4.638], [8.284, 7.685, 10.526], [10.761, 0.299, 2.825], [7.739, 9.713, 8.89], [1.234, 4.986, 9.142], [0.219, 8.783, 8.077], [7.587, 7.245, 4.195], [3.62, 5.631, 9.707], [5.615, 6.174, 5.21], [4.784, 10.611, 2.591], [2.309, 1.964, 7.316], [4.375, 2.612, 5.695], [7.148, 3.178, 1.047], [7.011, 8.345, 6.697], [9.405, 10.27, 0.921], [1.738, 6.156, 5.363], [1.85, 5.192, 0.218], [0.679, 10.309, 10.17], [5.185, 9.191, 4.84], [2.536, 8.61, 9.28], [4.501, 3.125, 8.218], [1.785, 3.899, 4.684], [5.819, 8.149, 9.721], [11.286, 0.524, 0.003], [5.482, 2.453, 10.55], [4.539, 7.987, 2.711], [1.093, 3.524, 2.22], [2.684, 9.564, 3.685], [10.949, 5.395, 1.379], [0.63, 9.695, 1.913], [5.097, 1.471, 1.408], [10.996, 6.939, 6.3], [1.961, 7.444, 2.297], [3.573, 0.919, 9.342], [0.918, 1.086, 9.494]], "Si": [[7.857, 10.173, 1.21], [9.163, 3.529, 9.064], [3.501, 3.052, 6.94], [8.522, 8.239, 3.28], [0.324, 6.783, 4.902], [1.594, 2.766, 3.55], [9.331, 10.632, 5.134], [7.205, 8.843, 10.171], [4.164, 2.42, 9.634], [1.395, 8.816, 2.993], [7.33, 1.441, 4.609], [5.693, 2.774, 0.606], [2.4, 4.726, 10.261], [0.617, 4.349, 0.926], [4.293, 9.364, 3.524], [3.477, 7.053, 1.931], [2.184, 0.838, 8.47], [10.053, 5.822, 2.64], [5.729, 0.346, 2.352], [10.821, 7.532, 7.747], [1.383, 9.623, 8.855], [8.162, 9.07, 7.483]], "Zr": [[3.998, 7.509, 10.012], [6.933, 5.09, 4.366]]}}, "run_times": ["melt and quench on the learned potential PET-MAD-S 1.6, 6 runs (97 to 102 atoms): 7,619 to 7,950 s each on 4 vCPUs (AMD EPYC).", "r²SCAN+rVV10 relaxation in VASP, 6 runs (97 to 102 atoms): 229 to 968 s each on 16 vCPUs (AMD EPYC, Intel Xeon).", "r²SCAN response to a field in VASP, 4 runs (97 to 102 atoms): 811 to 1,867 s each on 16 vCPUs (AMD EPYC, Intel Xeon).", "r²SCAN response to a field in VASP (again, by damped steps, as the Born charges had missed their sum rule), 4 runs (97 to 102 atoms): 2,405 to 2,876 s each on 16 vCPUs (AMD EPYC).", "r²SCAN+rVV10 force constants in VASP, 4 runs (97 to 102 atoms): 433 to 682 s each on 16 vCPUs (AMD EPYC).", "r²SCAN+rVV10 elastic constants in VASP, 6 runs (97 to 102 atoms): 586 to 856 s each on 16 vCPUs (Intel Xeon).", "HSE06 levels in VASP, 4 runs (97 to 102 atoms): 100 to 136 s each on 16 vCPUs (Intel Xeon).", "r²SCAN optical spectrum in VASP, 4 runs (97 to 102 atoms): 393 to 449 s each on 16 vCPUs (AMD EPYC, Intel Xeon)."]}